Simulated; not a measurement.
{"formula": "FeNi6Pd", "space_group": "P-6m2", "property": "relaxed structure and formation energy", "method": {"name": "r²SCAN", "program": "dft", "known_error": "On magnetic metals in our tests, it missed measured formation enthalpies by 0.08 eV per atom and volumes by 2% on average. Its competing phases and elements may have used any of our builds. Put on one zero, their energies agreed within 0.13 meV per atom in nine of ten, but about one magnetic run in fifty ended in another state."}, "notes": ["A learned potential took the relaxation's first steps, and DFT finished it. No distortion of lower symmetry was looked for, except any that an order of spins or orbitals brings, so the crystal may be unstable against one.", "The hull is built from a list of measured and predicted phases of these elements, in the same method. Most of those were relaxed by a learned potential and then loosely by DFT, which in a few left the potential's cell as it was.", "In our tests the cohesive energies of 22 transition metals missed by 0.4 eV per atom on average, and a compound carries its elements' errors in proportion.", "The states at the Fermi level are averaged over about 0.1 eV.", "A label such as Ni1 counts that element's sites, in the structure's order.", "The formation energy is relative to ferromagnetic bcc Fe, ferromagnetic fcc Ni and fcc Pd (ferromagnetic in r²SCAN, unlike the real metal; the moments lower that metal by about 10 meV per Pd atom).", "Our list of phases has no other structure of this formula, so none was compared.", "r²SCAN puts the magnetic metals Cr, Fe and Co too low in energy beside many of their compounds, so one that has been made can seem unstable, most of all where that element is among its competing phases. In our tests, the formation energies of CoSb, Co₂P, Zr₂Co, HfCo₂, FeGe, FeSi and Cr₃Si lay about 0.1 to 0.2 eV per atom above measured ones, but those of Pt's alloys with Cr or Fe (CrPt₃, FePt, FePt₃ and Fe₃Pt) lay about as far below.", "r²SCAN can give a metal moments that are too large, or that the real one lacks, and can choose the wrong order."], "structure": {"cell": {"a": 5.052, "c": 4.098}, "sites": [["Fe", "1a", 0, 0, 0], ["Ni", "3j", 0.5038, 0.4962, 0], ["Ni", "3k", 0.8304, 0.1696, 0.5], ["Pd", "1d", "1/3", "2/3", 0.5]], "relaxed_in": "r²SCAN", "before_relaxation": {"source": "a calculated one from the Alexandria database", "space_group": "P-6m2", "cell": {"a": 5.11, "c": 4.13}, "sites": [["Fe", "1a", 0, 0, 0], ["Ni", "3j", 0.5046, 0.4954, 0], ["Ni", "3k", 0.832, 0.168, 0.5], ["Pd", "1d", "1/3", "2/3", 0.5]]}}, "values": {"formation_energy_eV_per_atom": 0.005, "energy_above_hull_meV_per_atom": 81, "cohesive_energy_eV_per_atom": 4.58, "band_gap_eV": 0.0, "states_at_fermi_level_per_eV_per_atom": 1.26, "unenhanced_sommerfeld_coefficient_mJ_per_K2_per_mol_of_atoms": 2.98, "density_g_per_cm3": 9.43, "volume_Å3_per_atom": 11.32, "magnetic_order": "ferromagnetic", "kind_of_order_is_decided_in_this_method": true, "net_moment_μB_per_formula_unit": 7.92, "dimensions_of_bonding": 3, "is_polar": false, "nearest_neighbours_Å": {"Ni–Ni": 2.47, "Fe–Ni": 2.53, "Ni–Pd": 2.53}, "neighbours": {"Fe": "12 Ni at 2.53 Å [anticuboctahedron]", "Ni1": "8 Ni (2 at 2.47, 4 at 2.50 and 2 at 2.58 Å), 2 Fe at 2.53 Å and 2 Pd at 2.53 Å [anticuboctahedron]", "Ni2": "8 Ni (2 at 2.48, 4 at 2.50 and 2 at 2.57 Å), 2 Pd at 2.53 Å and 2 Fe at 2.53 Å [anticuboctahedron]", "Pd": "12 Ni at 2.53 Å [anticuboctahedron]"}, "shortest_distances_of_other_pairs_Å": {"Fe–Pd": 3.56}, "lowest_mixture_of_other_formulas": [{"formula": "FeNi8", "space_group": "I4/mmm", "share_of_atoms": 0.787, "formation_energy_eV_per_atom": -0.06, "structure_is_from": "Alexandria"}, {"formula": "FeNiPd4", "space_group": "Cmmm", "share_of_atoms": 0.188, "formation_energy_eV_per_atom": -0.137, "structure_is_by_analogy": true}, {"formula": "FeNi3", "space_group": "Pm-3m", "share_of_atoms": 0.025, "formation_energy_eV_per_atom": -0.13, "structure_is_from": "the Materials Project"}], "energy_above_that_mixture_meV_per_atom": 81}, "run_times": {"relaxation_and_ground_state": ["The learned potential PET-OMat, first guess at the structure, which DFT may not use (8 atoms): 10 s on 4 vCPUs (AMD EPYC).", "r²SCAN single point, 9 runs: from 12 s (8 atoms, 441 k-points, light settings) to 84 s (16 atoms, 245 k-points, spin-polarised, light settings) on 4 vCPUs (Intel Xeon), summing to 5.0 min.", "r²SCAN single point, 5 runs (spin-polarised): from 31 s (16 atoms, 216 k-points, light settings) to 2.3 min (32 atoms, 252 k-points) on 16 vCPUs (Intel Xeon), summing to 6.7 min.", "r²SCAN relaxation, 5 runs (spin-polarised): from 19 s (8 atoms, 576 k-points, 6 steps) to 97 s (32 atoms, 120 k-points, 4 steps) on 16 vCPUs (Intel Xeon), summing to 4.2 min.", "r²SCAN single point with band energies (8 atoms, 1,200 k-points, bands at 209 k-points, spin-polarised): 44 s on 16 vCPUs (Intel Xeon).", "Together these used 3.5 vCPU-hours."]}}